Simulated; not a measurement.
{"formula": "CsUZrTe5", "space_group": "Pmma", "property": "Bader charges", "method": {"name": "r²SCAN+rVV10, with Bader's analysis of the density", "program": "our DFT code", "known_error": "In our tests on over 100 crystals, our DFT code's and VASP's mean charges of an element differed by 0.01 e in the median, and by about 0.3 e at most, in perchlorates, where our DFT code's match a calculation with all the electrons."}, "notes": ["Sites are numbered by element in the order of the structure's list, and are given only where an element's atoms differ by 0.05 e or more.", "A Bader charge is not an oxidation state: in a salt it's usually smaller, and in an alloy it also counts how the atoms share the space.", "Our own script averages the atoms' charges, and gives any maximum of the density on a bond between two like atoms of a non-metal or metalloid to those atoms.", "Electrons between the atoms, as in an electride, count as an atom's unless the density has a maximum there.", "The values leave out spin–orbit coupling.", "The remaining notes are on the crystal's structure and ground state.", "A partly filled 5f shell has several states in r²SCAN, and a calculation can end in one that is up to 0.1 eV per atom above the lowest, with another gap and another ranking of the magnetic orders. In our tests, r²SCAN's volumes for metals with moments on uranium ran from 4% too small to 7% too large.", "DFT can miss strong correlation in the 5f bands of uranium, so the real states at the Fermi level may be quite different.", "r²SCAN+rVV10 can give a metal moments that are too large, or that the real one lacks, and can choose the wrong order."], "caution": "The crystal's structure or ground state is in some doubt; see the notes after the results.", "structure": {"cell": {"a": 6.299, "b": 8.374, "c": 10.61}, "sites": [["Cs", "2e", 0.25, 0, 0.2127], ["U", "2f", 0.25, 0.5, 0.6621], ["Zr", "2b", 0, 0.5, 0], ["Te", "2f", 0.25, 0.5, 0.2284], ["Te", "4h", 0, 0.2468, 0.5], ["Te", "4k", 0.25, 0.2492, 0.8804]], "relaxed_in": "r²SCAN+rVV10", "starting_structure": "a measured one from the Crystallography Open Database"}, "values": {"mean_charges_e": {"Cs": 0.79, "U": 1.71, "Zr": 1.6, "Te": -0.82}, "charges_of_unlike_sites_e": {"Te1": -0.97, "Te2": -0.59, "Te3": -0.97}, "mean_basin_volumes_Å3": {"Cs": 37.9, "U": 22.3, "Zr": 14.8, "Te": 40.9}}, "ground_state": {"method": "r²SCAN+rVV10", "program": "our DFT code", "energy_above_hull_meV_per_atom": 0, "magnetic_order": "antiferromagnetic", "kind_of_order_is_decided_in_this_method": false}, "notes_on_the_results": {"notes": ["The remaining notes are on the crystal's structure and ground state.", "The ground state's moments on uranium are the spins alone, without the orbital moments that spin–orbit coupling brings. The real moments on uranium, and their order, may be quite different, and in many such metals they vanish.", "The magnetic order is undecided, since the lowest states are too close to rank with confidence."]}, "run_times": {"this_property": ["Our DFT code, r²SCAN+rVV10 single point with Bader charges (32 atoms, 96 k-points, spin-polarised): 3.0 min on 16 vCPUs (AMD EPYC)."]}}